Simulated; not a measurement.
{"material": "Fm-3m ZrN(100) on Pm-3m LaZn(100)", "family": "joints between two conductors", "design": {"substrate": "LaZn", "film": "ZrN", "fit": 1}, "method": "One abrupt interface between two stoichiometric slabs in vacuum, at 0 K, with the film strained to the substrate. Indices are on the axes of each space group's standard setting. Each crystal was relaxed beforehand in r²SCAN+rVV10 in VASP. The learned potential PET-MAD ranked its faces and endings, and with D3 chose the arrangement, and but for magnetic metals and some other magnets set the film's thinning and inner displacements and each slab's far face, which DFT holds as they are. r²SCAN+rVV10 in our DFT code (PAW, 480 eV, dipole correction) relaxed up to 6 Å on each side of the interface, and the same atoms of each slab alone, for up to three pairs of endings. The values are those of the pair with the highest work of separation less the cost of its two cuts, which is the potential's less what the bare slabs gain in DFT.", "check_against_measurements": {"summary": "The works were compared with published values for 30 pairs. The 6 pairs of solid elements, whose values rest on estimated surface energies, were 0.27 J/m² off (root mean square), but the 24 of a metal on a carbide, nitride or boride, mostly measured as liquid drops and then raised by 28% (the median by which the solid metals' calculated surface energies exceed their liquids' measured surface tensions), were 1.3 J/m² too high on average, and their differences hardly beat predicting none (1.15 against 1.26 J/m²). The work functions of 41 faces, nearly all of elements, were 0.31 eV off, and 0.11 eV too low on average. Works between other compounds, and the distance, are unchecked. About a fifth of the library was added after this comparison: most of its magnets, ordered alloys and semimetals, every crystal of over 24 atoms, and those with Pr, Nd or a noble gas.", "properties": {"work of separation": {"bar": "missed, with an error in a change of 1.18 J/m², against a bar of 0.45 and 1.44 for predicting no change", "least_change_taken_as_resolved": "1.45 J/m²"}, "contact potential": {"bar": "missed, with an error in a change of 0.41 eV, against a bar of 0.30 and 0.82 for predicting no change", "least_change_taken_as_resolved": "0.45 eV"}}}, "warnings": ["Nothing tests how far the two crystals would react in time, or whether this interface could be grown. Other faces, endings or oxygen contents can give very different values."], "caution": "Some of these results are doubtful; see the notes after them.", "substrate": {"formula": "LaZn", "space_group": "Pm-3m", "lattice_lengths_A": [3.736, 3.736, 3.736], "face": "(100)", "cells_in_the_ending": 1, "outer_planes_before_relaxing": "Zn, La at 1.9 Å", "on_the_relaxed_bare_face": "each element's outermost atom lies at a depth of 0.0 Å for Zn and 1.0 Å for La", "bare_work_function_eV": 4.03}, "film": {"formula": "ZrN", "space_group": "Fm-3m", "lattice_lengths_A": [4.58, 4.58, 4.58], "face": "(100)", "cells_in_the_ending": 1, "outer_planes_before_relaxing": "ZrN, ZrN at 2.3 Å", "on_the_relaxed_bare_face": "each element's outermost atom lies at a depth of 0.0 Å for N and 0.1 Å for Zr", "note": "The lattice lengths are the unstrained crystal's, and the bare levels the strained film's.", "bare_work_function_eV": 2.18}, "fit": "5 cells of ZrN(100) on 4 of LaZn(100), with [031] along [010], in 55.8 Å² and 92 atoms; the film is strained by +3.2% and +3.2% in the plane and −0.9% along its normal", "values": {"work_of_separation_J_per_m2": 2.06, "shortest_distance_across_A": 2.05, "contact_potential_eV": -1.85}, "standard_errors": {}, "definitions": {"work_of_separation_J_per_m2": "The energy to part the interface into two relaxed slabs, with the film still strained.", "shortest_distance_across_A": "The shortest distance between an atom of the substrate and one of the film.", "contact_potential_eV": "The film's work function less the substrate's, on the bare faces that join."}, "search": ["the learned potential PET-MAD, with D3's dispersion, relaxed 32 placings of 2 pairs of endings, and has a work of separation of 2.13 J/m² for this one", "LaZn ends, before relaxing and in one cell of its face, in Zn, La at 1.9 Å", "ZrN ends, before relaxing and in one cell of its face, in ZrN, ZrN at 2.3 Å"], "other_endings": ["in the same DFT with LaZn ending in La, Zn at 1.9 Å, which ranks 0.48 J/m² behind: contact potential −0.83 eV and work of separation 1.65 J/m², with a bare work function of 3.01 eV for LaZn and N–La nearest across (its joined cell's furthest atom, of La, moved 1.27 Å; less sure, for a rearranged joined cell)"], "bonding": "shortest distance across 2.05 Å (N–Zn, the film's atom first); contacts within 1.17 times their covalent radii and 0.7 Å of both atoms' shortest: N–Zn 5.4 per nm² at 2.05–2.10 Å, Zr–Zn 1.8 per nm² at 2.79 Å, N–La 3.6 per nm² at 2.81–2.91 Å, Zr–La 3.6 per nm² at 3.47–3.50 Å", "structure": {"cell_A": [[7.473, 0.0, 0.0], [0.0, 7.473, 0.0], [0.0, 0.0, 40.32]], "symbols": "La Zn La Zn La Zn La Zn La Zn La Zn La Zn La Zn La Zn La Zn La Zn La Zn La Zn La Zn La Zn La Zn Zr N Zr N Zr N Zr N Zr N Zr N Zr N Zr N Zr N Zr N Zr N Zr N Zr N Zr N Zr N Zr N Zr N Zr N Zr N Zr N Zr N Zr N Zr N Zr N Zr N Zr N Zr N Zr N Zr N Zr N", "substrate_atoms": 32, "positions_from_the_learned_potential_A": [[7.47, 7.46, 7.2], [1.87, 1.86, 8.83], [7.47, 7.47, 10.78], [1.87, 1.87, 12.57], [0.0, 0.0, 14.44], [2.2, 1.74, 16.38], [7.39, 7.37, 17.56], [0.57, 1.71, 19.77], [7.47, 3.73, 7.2], [1.87, 5.6, 8.83], [7.47, 3.74, 10.78], [1.87, 5.6, 12.57], [0.0, 3.74, 14.44], [2.4, 5.78, 16.48], [0.21, 3.99, 17.56], [1.44, 6.16, 19.82], [3.73, 7.46, 7.2], [5.61, 1.86, 8.83], [3.74, 7.47, 10.78], [5.6, 1.87, 12.57], [3.74, 0.0, 14.44], [5.25, 2.03, 16.47], [4.05, 7.46, 18.81], [5.83, 2.32, 18.95], [3.73, 3.73, 7.2], [5.61, 5.6, 8.83], [3.74, 3.74, 10.78], [5.6, 5.6, 12.57], [3.74, 3.74, 14.44], [5.15, 5.45, 16.48], [3.15, 3.56, 18.85], [5.88, 4.95, 19.75], [1.52, 6.26, 32.95], [3.76, 5.52, 33.12], [2.26, 1.03, 30.79], [1.51, 6.26, 30.82], [1.51, 6.26, 28.53], [6.75, 7.01, 28.53], [2.26, 1.03, 26.26], [1.51, 6.26, 26.26], [1.5, 6.26, 24.01], [2.26, 1.03, 23.96], [2.32, 1.03, 21.77], [1.49, 6.25, 21.85], [3.01, 3.28, 32.95], [5.25, 2.53, 33.12], [3.76, 5.52, 30.79], [3.01, 3.27, 30.82], [3.01, 3.28, 28.53], [0.77, 4.02, 28.53], [3.76, 5.52, 26.26], [3.01, 3.28, 26.26], [3.02, 3.27, 23.98], [3.75, 5.52, 23.96], [3.74, 5.51, 21.76], [3.03, 3.29, 21.7], [6.0, 4.77, 32.95], [0.77, 4.02, 33.12], [6.75, 7.01, 30.79], [6.0, 4.77, 30.82], [6.0, 4.77, 28.53], [3.76, 5.52, 28.53], [6.75, 7.01, 26.26], [6.0, 4.77, 26.26], [6.0, 4.77, 24.0], [6.74, 7.01, 23.93], [6.72, 7.05, 21.68], [6.01, 4.77, 21.83], [0.02, 1.78, 32.95], [2.26, 1.03, 33.12], [0.77, 4.02, 30.79], [0.02, 1.78, 30.82], [0.02, 1.78, 28.53], [5.25, 2.53, 28.53], [0.77, 4.02, 26.26], [0.02, 1.78, 26.26], [0.01, 1.78, 24.0], [0.77, 4.02, 23.94], [0.76, 4.01, 21.71], [0.03, 1.78, 21.81], [4.5, 0.29, 32.95], [6.75, 7.01, 33.12], [5.25, 2.53, 30.79], [4.5, 0.29, 30.82], [4.5, 0.29, 28.53], [2.26, 1.03, 28.53], [5.25, 2.53, 26.26], [4.5, 0.29, 26.26], [4.51, 0.29, 23.98], [5.25, 2.53, 23.94], [5.23, 2.52, 21.68], [4.49, 0.27, 21.68]], "relaxed_positions_A": [[7.47, 7.46, 7.2], [1.87, 1.86, 8.83], [7.47, 7.47, 10.78], [1.87, 1.87, 12.57], [0.0, 0.0, 14.44], [2.28, 1.75, 16.51], [7.49, 7.44, 17.66], [0.39, 1.68, 19.98], [7.47, 3.73, 7.2], [1.87, 5.6, 8.83], [7.47, 3.74, 10.78], [1.87, 5.6, 12.57], [0.0, 3.74, 14.44], [2.46, 5.77, 16.59], [0.15, 4.01, 17.7], [1.41, 6.16, 20.01], [3.73, 7.46, 7.2], [5.61, 1.86, 8.83], [3.74, 7.47, 10.78], [5.6, 1.87, 12.57], [3.74, 0.0, 14.44], [5.13, 2.1, 16.65], [4.1, 7.4, 19.01], [5.71, 2.38, 19.1], [3.73, 3.73, 7.2], [5.61, 5.6, 8.83], [3.74, 3.74, 10.78], [5.6, 5.6, 12.57], [3.74, 3.74, 14.44], [5.12, 5.42, 16.62], [3.02, 3.54, 19.11], [5.8, 4.87, 19.95], [1.45, 6.22, 33.14], [3.7, 5.47, 33.31], [2.2, 0.99, 30.98], [1.45, 6.22, 31.02], [1.45, 6.22, 28.72], [6.68, 6.97, 28.72], [2.2, 0.99, 26.46], [1.45, 6.22, 26.46], [1.45, 6.21, 24.19], [2.21, 1.0, 24.15], [2.26, 0.97, 21.93], [1.39, 6.21, 22.06], [2.95, 3.23, 33.14], [5.19, 2.49, 33.31], [3.69, 5.47, 30.98], [2.95, 3.23, 31.02], [2.95, 3.23, 28.72], [0.7, 3.98, 28.72], [3.69, 5.47, 26.46], [2.95, 3.23, 26.46], [2.96, 3.24, 24.16], [3.69, 5.47, 24.15], [3.69, 5.48, 21.91], [2.95, 3.26, 21.9], [5.94, 4.73, 33.14], [0.71, 3.98, 33.31], [6.68, 6.97, 30.98], [5.94, 4.73, 31.02], [5.94, 4.73, 28.72], [3.69, 5.47, 28.72], [6.68, 6.97, 26.46], [5.94, 4.73, 26.46], [5.94, 4.72, 24.19], [6.68, 6.97, 24.12], [6.65, 6.99, 21.87], [5.98, 4.72, 22.04], [-0.04, 1.74, 33.14], [2.2, 0.99, 33.31], [0.7, 3.98, 30.98], [-0.04, 1.74, 31.02], [-0.04, 1.74, 28.72], [5.19, 2.48, 28.72], [0.7, 3.98, 26.46], [-0.04, 1.74, 26.46], [-0.04, 1.74, 24.19], [0.72, 3.97, 24.13], [0.7, 3.97, 21.89], [-0.03, 1.74, 22.02], [4.44, 0.24, 33.14], [6.68, 6.97, 33.31], [5.19, 2.48, 30.98], [4.44, 0.24, 31.02], [4.44, 0.24, 28.72], [2.2, 0.99, 28.72], [5.19, 2.48, 26.46], [4.44, 0.24, 26.46], [4.44, 0.25, 24.19], [5.19, 2.48, 24.13], [5.17, 2.47, 21.84], [4.44, 0.23, 21.89]], "largest_force_eV_per_A": 0.02}, "notes_on_the_results": {"warnings": ["The joined cell has rearranged, moving an atom of Zn in LaZn by 1.5 Å, and another search could end elsewhere.", "In the joined cell, through much of the slab of LaZn, some distances between neighbours have changed by about 0.6 Å beyond any strain, so it may no longer have the structure that is named."]}, "run_times": ["structure search with the learned potential PET-MAD and D3 (92 atoms): 153 s on 16 vCPUs (Intel Xeon).", "r²SCAN+rVV10 relaxation of a slab in our DFT code, 3 runs (32 to 92 atoms): 106 to 765 s each on 16 vCPUs (Intel Xeon).", "r²SCAN+rVV10 single point of a slab in our DFT code, 3 runs (32 to 92 atoms): 90 to 511 s each on 16 vCPUs (AMD EPYC, Intel Xeon).", "r²SCAN+rVV10 relaxation of a slab in our DFT code, 2 runs (60 to 92 atoms): 56 to 333 s each on 16 vCPUs (Intel Xeon).", "r²SCAN+rVV10 single point of a slab in our DFT code, 2 runs (60 to 92 atoms): 31 to 146 s each on 16 vCPUs (Intel Xeon)."]}